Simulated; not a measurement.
{"formula": "MgZnSe2", "space_group": "P3m1", "property": "point defect", "of": {"defect": "interstitial H"}, "method": {"name": "HSE06 supercell at one k-point, with the atoms held where r²SCAN+rVV10 left them after a search in PBEsol, and corrected for its size", "program": "VASP 6.6.1, with our DFT code for the band gap and the permittivities, and pydefect 0.10.1 for the correction", "known_error": "Hydrogen's levels were 0.09 eV from measured ones on average in eight semiconductors."}, "notes": ["Charges from +1 to −1 were calculated, in a supercell of 48 atoms whose images lie 10.6 Å apart. There, at one mean-value k-point, away from Γ, VASP relaxed twelve defect structures with PBEsol, and then, with r²SCAN+rVV10, the best at each charge that the defect held. A relaxation stops, often at its first step in the second functional, once it is predicted to gain under 4 meV more in the first or 8 meV in the second, and that gain is counted. One that runs out of steps may have up to 50 meV left. The size correction (after Kumagai and Oba) uses a static permittivity of 8.0 to 8.1 by axis.", "Only its likeliest places were calculated, so a lower one may have been missed. Only the nearest neighbours are listed, so longer bonds may be left out.", "The remaining notes are on the crystal's structure and ground state.", "The gap in r²SCAN+rVV10 is typically 20 to 30% too narrow, by our tests."], "caution": "Some of these results are doubtful; see the notes after them.", "values": {"host_band_gap_eV": 2.77, "stable_charges": [1, -1], "transition_levels": [{"charges": "+1/-1", "above_valence_band_eV": 1.73, "below_conduction_band_eV": 1.04}]}, "structure": {"cell": {"a": 4.086, "c": 6.706}, "sites": [["Mg", "1a", 0, 0, 0], ["Zn", "1b", "1/3", "2/3", 0.4989], ["Se", "1a", 0, 0, 0.6157], ["Se", "1b", "1/3", "2/3", 0.1341]], "relaxed_in": "r²SCAN+rVV10", "starting_structure": "a calculated one from the Open Quantum Materials Database"}, "ground_state": {"method": "r²SCAN+rVV10", "program": "our DFT code", "energy_above_hull_meV_per_atom": 33, "magnetic_order": "none"}, "notes_on_the_results": {"notes": ["VASP then ran HSE06 on four of the defect's structures and on the perfect cell, with the atoms held. Those are the states that were stable in r²SCAN or might become so, and the hybrid hasn't tested any other charge. The valence-band top is the perfect cell's highest level, moved by r²SCAN's step from its k-point to the true top, and the gap of 2.8 eV is HSE06's by our DFT code.", "As the Fermi level rises through the gap, the defect's charge goes from +1 to −1. (+1/−1) lies 1.73 eV above the valence-band top and 1.04 eV below the conduction-band bottom. It takes more than one electron at once (negative U), and there the charge 0 lies 0.81 eV higher.", "Counting from the valence-band top, the study from r²SCAN+rVV10's energies, in the same gap, has (+1/−1) at 1.62 eV.", "At a charge of +1, it has 1 Se at 1.48 Å, and one Zn atom has moved 0.8 Å away from it. At a charge of −1, it has 3 Mg at 1.99 to 2.01 Å.", "HSE06 often makes so wide a gap too narrow, by a few tenths of an eV or, in the widest, by over 2 eV, so levels may lie further from one edge or both than is given, and one just inside the true gap may be missed.", "The remaining notes are on the crystal's structure and ground state.", "Another structure of this formula, one from Alexandria in space group Pna2_1, lies 9 meV per atom below the crystal."]}, "run_times": {"this_property": ["Our DFT code, r²SCAN single point, 2 runs (4 atoms): 5 s (450 k-points) and 6 s (144 k-points) on 4 vCPUs (AMD EPYC).", "Our DFT code, r²SCAN single point with band energies, 2 runs (4 atoms, 144 k-points): 4 s (bands at 4 k-points) and 6 s (bands at 82 k-points) on 4 vCPUs (AMD EPYC).", "Our DFT code, HSE06 single point (4 atoms, 144 k-points): 14 s on 16 vCPUs (AMD EPYC).", "Our DFT code, r²SCAN single point with band energies (4 atoms, 240 k-points, bands at 4 k-points): 7 s on 4 vCPUs (AMD EPYC).", "Our DFT code, r²SCAN DFPT Γ-point phonons, permittivity and Born charges with their ground state (4 atoms, 196 k-points, further k-points of its own for the field's response): 58 s on 4 vCPUs (AMD EPYC).", "pydefect, finite-size charge corrections, 18 runs: 2 to 3 s each on 4 vCPUs (AMD EPYC), summing to 40 s.", "Its runs, timed or not, include those on the perfect crystal, and the semilocal search for the defect's structures."]}}